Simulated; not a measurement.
{"formula": "MgSiO3", "space_group": "Pbca", "property": "point defect", "of": {"defect": "P on Si's site", "site": ["Si", "8c", 0.0497, 0.7284, 0.6582]}, "method": {"name": "DD-RSH-CAM supercell at one k-point, with the atoms held where r²SCAN left them after a search in PBEsol, and corrected for its size", "program": "VASP 6.6.1, with our DFT code for the band gap and the permittivities, and pydefect 0.10.1 for the correction", "known_error": "Seventeen donors' levels were 0.19 eV from measured ones on average, but the six deeper than 0.1 eV were 0.4 off and the worst 1.7."}, "notes": ["Charges from +1 to −1 were calculated, in a supercell of 160 atoms whose images lie 10.2 Å apart. There, at one mean-value k-point, away from Γ, VASP relaxed eleven defect structures with PBEsol, and then, with r²SCAN, the best at each charge that the defect held. A relaxation stops, often at its first step in the second functional, once it is predicted to gain under 4 meV more in the first or 8 meV in the second, and that gain is counted. One that runs out of steps may have up to 50 meV left. The size correction (after Kumagai and Oba) uses a static permittivity of 6.5 to 7.3 by axis. Of two sites it is on the one that is lowest at a charge of +1, by 0.30 eV in PBEsol. Its other charges were started only there, and on another site its levels may differ.", "VASP then ran DD-RSH-CAM on four of the defect's structures and on the perfect cell, with the atoms held. Those are the states that were stable in r²SCAN or might become so, and the hybrid hasn't tested any other charge. The valence-band top is the perfect cell's highest level, moved by r²SCAN's step from its k-point to the true top, and the gap of 9.2 eV is DD-RSH-CAM's by our DFT code. DD-RSH-CAM's share of exact exchange falls from 100% at short range to 37% at long range, which is the inverse of the crystal's electronic permittivity, and is half way between at 0.3 Å.", "Only the nearest neighbours are listed, so longer bonds may be left out.", "In our tests on nine oxides of Zn, Cd or main-group metals, DD-RSH-CAM's gap was always wider than the measured one, by 0.7 eV on average. So this gap may be too wide, and levels may lie nearer one edge or both than is given.", "The remaining notes are on the crystal's structure and ground state.", "The gap in r²SCAN is typically 20 to 30% too narrow, by our tests."], "caution": "Some of these results are doubtful; see the notes after them.", "values": {"host_band_gap_eV": 9.21, "stable_charges": [1, -1], "transition_levels": [{"charges": "+1/-1", "above_valence_band_eV": 7.34, "below_conduction_band_eV": 1.87}]}, "structure": {"cell": {"a": 5.174, "b": 18.238, "c": 8.811}, "sites": [["Mg", "8c", 0.1359, 0.1241, 0.1543], ["Mg", "8c", 0.143, 0.1232, 0.5128], ["Si", "8c", 0.0497, 0.7284, 0.6582], ["Si", "8c", 0.2004, 0.0265, 0.8373], ["O", "8c", 0.0327, 0.6833, 0.1596], ["O", "8c", 0.0412, 0.6889, 0.4973], ["O", "8c", 0.1062, 0.5525, 0.6939], ["O", "8c", 0.1674, 0.1969, 0.7213], ["O", "8c", 0.1882, 0.5674, 0.9827], ["O", "8c", 0.1987, 0.5623, 0.3402]], "relaxed_in": "r²SCAN", "starting_structure": "a measured one from the Crystallography Open Database"}, "ground_state": {"method": "r²SCAN", "program": "our DFT code", "energy_above_hull_meV_per_atom": 0, "magnetic_order": "none"}, "notes_on_the_results": {"notes": ["As the Fermi level rises through the gap, the defect's charge goes from +1 to −1. (+1/−1) lies 7.34 eV above the valence-band top and 1.87 eV below the conduction-band bottom. It takes more than one electron at once (negative U), and there the charge 0 lies 0.95 eV higher.", "Counting from the valence-band top, the study from r²SCAN's energies, in HSE06's gap of 6.8 eV, has (+1/0) at 5.15 eV; (0/−1) unsettled at 5.79 eV. That puts (+1/0) 1.62 eV below HSE06's conduction-band bottom. That study's energy at a charge of 0 isn't plain r²SCAN's, whose self-interaction tends to spread a carrier. The trapped electron's energy is taken from its orbital, as calculated in the same structure without that carrier.", "At a charge of +1, it has 4 O at 1.51 to 1.58 Å, where Si had 4 O at 1.59 to 1.67 Å. At a charge of −1, it has 3 O at 1.55 to 1.71 Å, where Si had 4 O at 1.59 to 1.67 Å (of which 1 O is now 2.94 Å away), and lies 1.0 Å off the site.", "At a charge of +1, DD-RSH-CAM leaves a force of 0.8 eV/Å, net of any in the perfect cell, on an atom, so that state might gain up to some tenths of an eV by relaxing. With self-interaction taken out, the study in r²SCAN traps an electron 1.62 eV from the conduction-band bottom, at a charge of 0. Methods can differ by half an eV or more on such a carrier, even on one structure.", "Another form of this crystal is 1 meV per atom lower, so this one may be unstable to a distortion that this supercell can't hold."]}, "run_times": {"this_property": ["Our DFT code, r²SCAN DFPT permittivity and Born charges with their ground state (80 atoms, 12 k-points, further k-points of its own for the field's response): 81 s on 16 vCPUs (AMD EPYC).", "Our DFT code, RPA@r²SCAN dielectric matrix at one q-point with its ground state (80 atoms, 2 k-points, 3,469 empty bands, 100 eV screening cutoff): 6.7 min on 16 vCPUs (AMD EPYC).", "Our DFT code, DD-RSH-CAM single point (80 atoms, 8 k-points): 3.1 min on 32 vCPUs (AMD EPYC).", "Our DFT code, r²SCAN single point (80 atoms, 12 k-points): 13 s on 16 vCPUs (AMD EPYC).", "Our DFT code, HSE06 single point (80 atoms, 8 k-points): 2.8 min on 32 vCPUs (AMD EPYC).", "Our DFT code, r²SCAN single point with band energies (80 atoms, 24 k-points, bands at 4 k-points): 19 s on 16 vCPUs (AMD EPYC).", "Our DFT code, r²SCAN DFPT Γ-point phonons, permittivity and Born charges with their ground state (80 atoms, 12 k-points, further k-points of its own for the field's response): 6.1 min on 16 vCPUs (AMD EPYC).", "pydefect, finite-size charge corrections, 16 runs: 2 to 5 s each on 4 vCPUs, summing to 44 s.", "Its runs, timed or not, include those on the perfect crystal, and the semilocal search for the defect's structures."]}}